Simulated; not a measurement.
{"formula": "SrNi(SeO4)2", "space_group": "R-3", "property": "lattice thermal conductivity", "of": {"temperature_K": 600}, "method": {"name": "the phonons' Boltzmann equation with three-phonon, four-phonon and isotope scattering but none by spins, and wave-like tunnelling between branches, on forces from r²SCAN+U", "program": "The DFT code, phono3py 4.13 and FourPhonon 1.3, with our own scripts for the force constants", "known_error": "In our tests near 300 K, some in PBEsol, crystals that were too anharmonic for this method or had imaginary modes came out at 0.3 to 4 times the measured value."}, "notes": ["The crystal is taken as perfectly ordered, and any mixing of its elements on one kind of site, as in a solid solution, would usually lower the conductivity, and greatly if their masses differ widely.", "The forces are those of the ferromagnetic state that was calculated, at 0 K. Heat that the spins carry is left out, and so is their scattering of phonons. That scattering would lower the lattice's part, above all where the spins are disordered. In our test at 300 K, MnF₂, MnO and MnTe, and NiO and Fe₂O₃ with a U, came out at 0.7 to 1.4 times their measured conductivities, but Cr₂O₃ at 3.4 times.", "An element's sites are numbered in the order in which the structure lists them.", "Wavevectors q are in the reciprocal axes of the conventional cell.", "The remaining notes are on the crystal's structure and ground state.", "In our tests on oxides of divalent Mn or Ni, the gap in r²SCAN with a U was mostly too narrow, by up to 1.8 eV.", "r²SCAN+U can choose the wrong magnetic order, or give one to a crystal that really has none."], "caution": "Some of these results are doubtful; see the notes after them.", "values": {"conductivity_W_per_m_K": null}, "structure": {"cell": {"a": 4.925, "c": 21.7}, "sites": [["Sr", "3a", 0, 0, 0], ["Ni", "3b", 0, 0, 0.5], ["Se", "6c", 0, 0, 0.244], ["O", "6c", 0, 0, 0.32], ["O", "18f", 0.0028, 0.3239, 0.2234]], "relaxed_in": "r²SCAN+U (U = 2.4 eV on Ni)", "starting_structure": "a calculated one from the Alexandria database"}, "ground_state": {"method": "r²SCAN+U", "program": "dft", "energy_above_hull_meV_per_atom": 48, "magnetic_order": "ferromagnetic", "kind_of_order_is_decided_in_this_method": false}, "notes_on_the_results": {"notes": ["The conductivity isn't settled, since at 600 K the calculated widths of its phonons are on average 8.6% of their frequencies, and we trust this perturbation theory only up to 8%. Without four-phonon scattering, whose calculated rates are unsure once they are so high, the mean width would be 5.6%. The fitted force constants give no imaginary phonon.", "The solution itself came to 1.07 W/(m K), as a mean over directions. That and the figures below may be far off, and count as no values. In our tests, crystals that were too anharmonic mostly came out at 0.4 to 0.9 times their measured conductivities, but CuI at 4 times. The force constants were fitted to the forces in 118 randomly displaced supercells, with Born charges found by perturbation theory with PBEsol+U, on the crystal as relaxed in that, with a U of 6.2 eV on Ni.", "By direction, the solution came to 1.12 W/(m K) in the plane of a and b, and 0.95 along c.", "The heat capacity is 2.97 MJ/(m³ K). In displacements as large as classical thermal motion's, the cubic forces are 21% of the harmonic ones. The strongest bonds set that figure, which says little of a loosely held atom. Over all the modes, most of which carry little heat, the phonons' widths are on average 8.6% of their frequencies, and would be 5.6% without four-phonon scattering. Four-phonon collisions make 24% of the scattering of those that carry the heat.", "Half of the heat is carried by phonons below 54 cm⁻¹, and nine tenths below 230, in a spectrum that reaches 911 and whose widest gap runs from 484 to 826. Half is carried by free paths of over 2.8 nm, in modes that hold 0.93% of the heat capacity. Half is carried by phonons that are faster than 2.1 km/s, and half by those that live longer than 1.2 ps. These medians follow whichever modes still carry the heat, so more scattering can raise them.", "By frequency, in steps of 50 cm⁻¹ from zero, the shares of the heat are 46, 21, 12, 7, 5, 3, 1 and 1%, with 4% above 400. By branch, counted from the lowest at each wavevector, the first 6 carry 21, 20, 22, 3, 4 and 3%, and the other 30 together 28%.", "These are the 8 modes with the largest shares of the heat on this mesh of 729 wavevectors, each with its number of equivalent wavevectors, its frequency, speed and lifetime, and their joint share: branch 3 at q = (1/9, 0, 0), ×6, 45 cm⁻¹, 5.0 km/s, 2.6 ps, 5.2%; branch 3 at q = (0, 1/9, 1/3), ×6, 47 cm⁻¹, 4.5 km/s, 3.1 ps, 4.1%; branch 2 at q = (1/9, 0, 0), ×6, 26 cm⁻¹, 3.2 km/s, 4.5 ps, 3.6%; branch 1 at q = (1/9, 0, 0), ×6, 24 cm⁻¹, 3.0 km/s, 4.9 ps, 3.5%; branch 3 at q = (0, 0, 1/3), ×2, 21 cm⁻¹, 4.0 km/s, 15 ps, 3.4%; branch 3 at q = (1/9, 0, 1/3), ×6, 54 cm⁻¹, 5.0 km/s, 1.6 ps, 2.6%; branch 1 at q = (1/9, 0, 1/3), ×6, 23 cm⁻¹, 2.1 km/s, 8.1 ps, 2.4%; branch 2 at q = (1/9, 0, 1/3), ×6, 25 cm⁻¹, 2.5 km/s, 5.3 ps, 2.1%. The modes nearest Γ also stand for the longer waves that the mesh misses, so their shares, and those of the lowest frequencies, depend on the mesh. The four-phonon rates are sampled at random, so the lifetime and share of a mode that is scattered mostly that way can be far off.", "It would be 21% higher without four-phonon scattering, the same with one isotope of each element, and the same by relaxation times. Tunnelling between modes gives 46% of it, or 0.49 W/(m K), which is left out of the shares of the heat above. Our own correction for the longest sound waves, which phono3py's mesh samples poorly, gives 7% of the conductivity. In grains of 100 nm, whose walls scatter every phonon, it is 1.02 W/(m K), or 95% as much. That includes 0.49 W/(m K) of tunnelling, which was calculated again with the walls' scattering added to the modes' widths. Of the heat in those grains, tunnelling aside, half is carried below 58 cm⁻¹ and nine tenths below 243, and the lowest three branches carry 59%. With tunnelling, the conductivity within such a grain is 1.08 W/(m K) along a, 1.08 along b and 0.90 along c. Tunnelling isn't calculated again for the mean values without four-phonon scattering and with one isotope of each element, but is held at 0.49 W/(m K).", "By the fitted force constants, the lowest optical mode at Γ is 84 cm⁻¹, moving the atoms mostly perpendicular to c, with 73% of its kinetic energy on Sr and 15% on O; and the lowest mode of the waves that double the cell, at q = (0, 1/2, 1), is 50 cm⁻¹, with 53% of its kinetic energy on Sr, 21% on O (10% on O2 and 10% on O1) and 19% on Se. A mode can be low because its atoms are heavy, so these shares needn't show which atom is held most loosely.", "At 600 K its phonons are strongly damped. Heat then also shifts their frequencies, which is left out, and can change the value by a third or more.", "A separate calculation of its harmonic spectrum, by frozen waves, found no imaginary mode at its own wavevectors.", "The remaining notes are on the crystal's structure and ground state.", "The magnetic order is undecided, since the lowest states are too close to rank with confidence.", "The gap depends on the order: in r²SCAN+U and on the same k-points, another state, with opposed spins and no net moment, has a gap that is 0.06 eV wider."]}, "run_times": {"this_property": ["Drawing of randomly displaced supercells: 1 s on 4 vCPUs (AMD EPYC).", "r²SCAN+U single point, 108 runs (spin-polarised): from 10 s (60 atoms, 4 k-points) to 31 s (60 atoms, 12 k-points) on 16 vCPUs (AMD EPYC), summing to 32 min.", "r²SCAN+U single point, 14 runs (36 atoms, spin-polarised): from 20 s (6 k-points) to 33 s (2×2×2 k-mesh) on 4 vCPUs (AMD EPYC), summing to 6.3 min.", "PBEsol+U single point, 2 runs (12 atoms, spin-polarised): 9 s (81 k-points) and 18 s (256 k-points) on 4 vCPUs (AMD EPYC).", "PBEsol+U relaxation (12 atoms, 81 k-points, spin-polarised, 5 steps): 15 s on 4 vCPUs (AMD EPYC).", "PBEsol+U single point with band energies (12 atoms, 256 k-points, bands at 69 k-points, spin-polarised): 11 s on 16 vCPUs (AMD EPYC).", "PBEsol+U single point with band energies, 2 runs (12 atoms, 256 k-points, spin-polarised): 19 s (bands at 26 k-points) and 20 s (bands at 34 k-points) on 4 vCPUs (AMD EPYC).", "PBEsol+U DFPT permittivity and Born charges with their ground state (12 atoms, 81 k-points, further k-points of its own for the field's response, spin-polarised): 19 s on 16 vCPUs (AMD EPYC).", "phono3py and FourPhonon, phonon Boltzmann transport with three-phonon scattering and randomly sampled four-phonon processes, after a fit of force constants to given forces (12 atoms, 729 three-phonon q-points): 3.4 min on 16 vCPUs (AMD EPYC).", "Together these used 10 vCPU-hours."]}}